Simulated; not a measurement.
{"material": "amorphous La₀.₈Si₀.₂O₀.₉₇N₀.₄₂ on 4H-SiC", "family": "amorphous insulators on GaN and silicon carbide", "design": {"channel": "4H-SiC", "host": "La", "guest": "Si", "share": 0.2, "nitrogen": 0.3}, "what": "one periodic stack of amorphous La₀.₈Si₀.₂O₀.₉₇N₀.₄₂ and 4H-SiC(0001), with two interfaces", "formula": "La32C120H24N20O46Si128", "method": "Quenched from the melt with the learned potential PET-MAD, and partly relaxed in r²SCAN with the channel's inner planes held. The barriers use this stack's line-up, HSE06 edges for the channel, and dielectric-dependent PBE0 edges for the vibrating glass. The channel is two mirrored halves, whose backs are capped with hydrogen and face each other across a gap.", "check_against_measurements": {"summary": "Barriers for holes were compared with 18 photoemission values from three groups, mostly of simple oxides on GaN. A change of insulator within one group's values was 0.63 eV off, against 1.03 eV for predicting no change, but among the metal oxides alone it was hardly better than predicting no change. Barriers for electrons failed the same check (1.6 eV off, no better than no change), and oxynitrides, the interface's own dipole and the other properties are unchecked.", "properties": {"barrier for holes": {"bar": "missed, with an error in a change of 0.63 eV, where 0.5 was allowed and predicting no change gives 1.03", "least_change_taken_as_resolved": "0.65 eV"}}, "failed": {"barrier for electrons": "an error in a change of 1.63 eV, against a bar of 0.50 and 1.60 for predicting no change"}}, "known_limit": "Against 12 measured cases on GaN and SiC, ten of this method's conduction edges were within about 0.8 eV, as often high as low. MgO's was about 3 eV too low, and that of an oxide of Al and Ti 1.5 eV too high. So a change in the barrier for electrons between insulators was no better than predicting none.", "caveats": ["By our own rule, a cell is partly crystallised if its cations' strongest Bragg peak is over half a perfect crystal's. Glassy ones have 0.15 to 0.4 of it, and some lie between.", "The hybrid's gaps of these glasses can miss those of real films by about 2 eV either way. Silica's is 9.9 eV against a measured 8.9 (Afanas'ev and Stesmans, 2000), and MgO's barriers on GaN are 2.3 eV for holes and 0.1 for electrons, against a measured 1.2 and 2.8 (Supardan and colleagues, 2019)."], "quench_ps": 13.8, "partly_crystallised": false, "strongest_bragg_peak_of_the_cations": 0.273, "barriers_ev": {"electrons": 1.048, "holes": -0.461}, "r2scan_gap_at_one_k_point_ev": 0.878, "largest_force_left_ev_angstrom": 0.109, "structure_from_learned_potential": {"lattice_angstrom": [[9.228, 5.328, 0.0], [-9.228, 5.328, 0.0], [0.0, 0.0, 48.066]], "sites_fractional": [["Si", 0.9945, 0.4968, 0.5738], ["Si", 0.1689, 0.83, 0.5712], ["Si", 0.0016, 0.0003, 0.5699], ["Si", 0.1643, 0.3311, 0.5703], ["Si", 0.3329, 0.6644, 0.5706], ["Si", 0.3313, 0.1638, 0.5715], ["Si", 0.505, 0.5036, 0.5741], ["Si", 0.6714, 0.8405, 0.5713], ["Si", 0.4997, 0.9959, 0.5721], ["Si", 0.6586, 0.3253, 0.5707], ["Si", 0.8333, 0.6689, 0.5636], ["Si", 0.8327, 0.1688, 0.5633], ["C", 0.1635, 0.6621, 0.5579], ["C", 0.334, 0.9981, 0.558], ["C", 0.1665, 0.1656, 0.557], ["C", 0.3347, 0.498, 0.5583], ["C", 0.5013, 0.8323, 0.5576], ["C", 0.4975, 0.3331, 0.5581], ["C", 0.6664, 0.6711, 0.5573], ["C", 0.8359, 0.0016, 0.5562], ["C", 0.6627, 0.1638, 0.5565], ["C", 0.8284, 0.4968, 0.5579], ["C", 0.0037, 0.8347, 0.5568], ["C", 0.0008, 0.3368, 0.5566], ["Si", 0.1661, 0.6656, 0.5185], ["Si", 0.3337, 0.9995, 0.5185], ["Si", 0.1672, 0.1668, 0.5179], ["Si", 0.334, 0.4994, 0.5186], ["Si", 0.4998, 0.8331, 0.5183], ["Si", 0.4989, 0.3335, 0.5186], ["Si", 0.6653, 0.6669, 0.5176], ["Si", 0.8337, 0.0001, 0.517], ["Si", 0.6651, 0.1659, 0.5172], ["Si", 0.8326, 0.4992, 0.5178], ["Si", 0.0014, 0.834, 0.5172], ["Si", 0.0009, 0.335, 0.5173], ["C", 0.1667, 0.5, 0.5048], ["C", 0.3333, 0.8333, 0.5048], ["C", 0.1667, 1.0, 0.5048], ["C", 0.3333, 0.3333, 0.5048], ["C", 0.5, 0.6667, 0.5048], ["C", 0.5, 0.1667, 0.5048], ["C", 0.6667, 0.5, 0.5048], ["C", 0.8333, 0.8333, 0.5048], ["C", 0.6667, 1.0, 0.5048], ["C", 0.8333, 0.3333, 0.5048], ["C", 0.0, 0.6667, 0.5048], ["C", 0.0, 0.1667, 0.5048], ["Si", 0.1667, 0.5, 0.4654], ["Si", 0.3333, 0.8333, 0.4654], ["Si", 0.1667, 1.0, 0.4654], ["Si", 0.3333, 0.3333, 0.4654], ["Si", 0.5, 0.6667, 0.4654], ["Si", 0.5, 0.1667, 0.4654], ["Si", 0.6667, 0.5, 0.4654], ["Si", 0.8333, 0.8333, 0.4654], ["Si", 0.6667, 1.0, 0.4654], ["Si", 0.8333, 0.3333, 0.4654], ["Si", 0.0, 0.6667, 0.4654], ["Si", 0.0, 0.1667, 0.4654], ["C", 0.1667, 0.6667, 0.4523], ["C", 0.3333, 0.0, 0.4523], ["C", 0.1667, 0.1667, 0.4523], ["C", 0.3333, 0.5, 0.4523], ["C", 0.5, 0.8333, 0.4523], ["C", 0.5, 0.3333, 0.4523], ["C", 0.6667, 0.6667, 0.4523], ["C", 0.8333, 0.0, 0.4523], ["C", 0.6667, 0.1667, 0.4523], ["C", 0.8333, 0.5, 0.4523], ["C", 0.0, 0.8333, 0.4523], ["C", 0.0, 0.3333, 0.4523], ["Si", 0.1667, 0.6667, 0.413], ["Si", 0.3333, 0.0, 0.413], ["Si", 0.1667, 0.1667, 0.413], ["Si", 0.3333, 0.5, 0.413], ["Si", 0.5, 0.8333, 0.413], ["Si", 0.5, 0.3333, 0.413], ["Si", 0.6667, 0.6667, 0.413], ["Si", 0.8333, 0.0, 0.413], ["Si", 0.6667, 0.1667, 0.413], ["Si", 0.8333, 0.5, 0.413], ["Si", 0.0, 0.8333, 0.413], ["Si", 0.0, 0.3333, 0.413], ["C", 1.0, 0.5, 0.4], ["C", 0.1667, 0.8333, 0.4], ["C", 0.0, 0.0, 0.4], ["C", 0.1667, 0.3333, 0.4], ["C", 0.3333, 0.6667, 0.4], ["C", 0.3333, 0.1667, 0.4], ["C", 0.5, 0.5, 0.4], ["C", 0.6667, 0.8333, 0.4], ["C", 0.5, 1.0, 0.4], ["C", 0.6667, 0.3333, 0.4], ["C", 0.8333, 0.6667, 0.4], ["C", 0.8333, 0.1667, 0.4], ["Si", 1.0, 0.5, 0.3606], ["Si", 0.1667, 0.8333, 0.3606], ["Si", 0.0, 0.0, 0.3606], ["Si", 0.1667, 0.3333, 0.3606], ["Si", 0.3333, 0.6667, 0.3606], ["Si", 0.3333, 0.1667, 0.3606], ["Si", 0.5, 0.5, 0.3606], ["Si", 0.6667, 0.8333, 0.3606], ["Si", 0.5, 1.0, 0.3606], ["Si", 0.6667, 0.3333, 0.3606], ["Si", 0.8333, 0.6667, 0.3606], ["Si", 0.8333, 0.1667, 0.3606], ["C", 0.1667, 0.6667, 0.3475], ["C", 0.3333, 0.0, 0.3475], ["C", 0.1667, 0.1667, 0.3475], ["C", 0.3333, 0.5, 0.3475], ["C", 0.5, 0.8333, 0.3475], ["C", 0.5, 0.3333, 0.3475], ["C", 0.6667, 0.6667, 0.3475], ["C", 0.8333, 0.0, 0.3475], ["C", 0.6667, 0.1667, 0.3475], ["C", 0.8333, 0.5, 0.3475], ["C", 0.0, 0.8333, 0.3475], ["C", 0.0, 0.3333, 0.3475], ["H", 0.1667, 0.6667, 0.3252], ["H", 0.3333, 0.0, 0.3252], ["H", 0.1667, 0.1667, 0.3252], ["H", 0.3333, 0.5, 0.3252], ["H", 0.5, 0.8333, 0.3252], ["H", 0.5, 0.3333, 0.3252], ["H", 0.6667, 0.6667, 0.3252], ["H", 0.8333, 0.0, 0.3252], ["H", 0.6667, 0.1667, 0.3252], ["H", 0.8333, 0.5, 0.3252], ["H", 0.0, 0.8333, 0.3252], ["H", 0.0, 0.3333, 0.3252], ["Si", 0.0016, 0.5024, 0.9967], ["Si", 0.1659, 0.836, 0.9985], ["Si", 0.0012, 0.003, 0.0006], ["Si", 0.164, 0.3322, 0.0002], ["Si", 0.3335, 0.6671, 0.9973], ["Si", 0.3299, 0.1688, 0.0007], ["Si", 0.5005, 0.5034, 0.0009], ["Si", 0.6636, 0.8338, 0.9998], ["Si", 0.4984, 0.0023, 0.0018], ["Si", 0.6663, 0.336, 0.0023], ["Si", 0.8369, 0.6752, 0.0011], ["Si", 0.8315, 0.1692, 0.0017], ["C", 0.1673, 0.6682, 0.0111], ["C", 0.3317, 0.0022, 0.0128], ["C", 0.1654, 0.1687, 0.0141], ["C", 0.3316, 0.5003, 0.0124], ["C", 0.4982, 0.8343, 0.0127], ["C", 0.4987, 0.3353, 0.0129], ["C", 0.6673, 0.6696, 0.0135], ["C", 0.8317, 0.0008, 0.0122], ["C", 0.6659, 0.1691, 0.0147], ["C", 0.8354, 0.5044, 0.0118], ["C", 0.002, 0.8375, 0.014], ["C", 0.9995, 0.3363, 0.0123], ["Si", 0.1668, 0.6667, 0.0513], ["Si", 0.3324, 0.9998, 0.0524], ["Si", 0.1664, 0.1669, 0.0529], ["Si", 0.3327, 0.5002, 0.0521], ["Si", 0.4992, 0.833, 0.0523], ["Si", 0.4994, 0.3336, 0.0527], ["Si", 0.6669, 0.6674, 0.0527], ["Si", 0.8328, 0.9997, 0.0524], ["Si", 0.6666, 0.1669, 0.0534], ["Si", 0.8346, 0.5012, 0.0521], ["Si", 0.0007, 0.8341, 0.0528], ["Si", 0.0003, 0.3346, 0.0522], ["C", 0.1667, 0.5, 0.0654], ["C", 0.3333, 0.8333, 0.0654], ["C", 0.1667, 1.0, 0.0654], ["C", 0.3333, 0.3333, 0.0654], ["C", 0.5, 0.6667, 0.0654], ["C", 0.5, 0.1667, 0.0654], ["C", 0.6667, 0.5, 0.0654], ["C", 0.8333, 0.8333, 0.0654], ["C", 0.6667, 1.0, 0.0654], ["C", 0.8333, 0.3333, 0.0654], ["C", 0.0, 0.6667, 0.0654], ["C", 0.0, 0.1667, 0.0654], ["Si", 0.1667, 0.5, 0.1048], ["Si", 0.3333, 0.8333, 0.1048], ["Si", 0.1667, 1.0, 0.1048], ["Si", 0.3333, 0.3333, 0.1048], ["Si", 0.5, 0.6667, 0.1048], ["Si", 0.5, 0.1667, 0.1048], ["Si", 0.6667, 0.5, 0.1048], ["Si", 0.8333, 0.8333, 0.1048], ["Si", 0.6667, 1.0, 0.1048], ["Si", 0.8333, 0.3333, 0.1048], ["Si", 0.0, 0.6667, 0.1048], ["Si", 0.0, 0.1667, 0.1048], ["C", 0.1667, 0.6667, 0.1179], ["C", 0.3333, 0.0, 0.1179], ["C", 0.1667, 0.1667, 0.1179], ["C", 0.3333, 0.5, 0.1179], ["C", 0.5, 0.8333, 0.1179], ["C", 0.5, 0.3333, 0.1179], ["C", 0.6667, 0.6667, 0.1179], ["C", 0.8333, 0.0, 0.1179], ["C", 0.6667, 0.1667, 0.1179], ["C", 0.8333, 0.5, 0.1179], ["C", 0.0, 0.8333, 0.1179], ["C", 0.0, 0.3333, 0.1179], ["Si", 0.1667, 0.6667, 0.1572], ["Si", 0.3333, 0.0, 0.1572], ["Si", 0.1667, 0.1667, 0.1572], ["Si", 0.3333, 0.5, 0.1572], ["Si", 0.5, 0.8333, 0.1572], ["Si", 0.5, 0.3333, 0.1572], ["Si", 0.6667, 0.6667, 0.1572], ["Si", 0.8333, 0.0, 0.1572], ["Si", 0.6667, 0.1667, 0.1572], ["Si", 0.8333, 0.5, 0.1572], ["Si", 0.0, 0.8333, 0.1572], ["Si", 0.0, 0.3333, 0.1572], ["C", 1.0, 0.5, 0.1701], ["C", 0.1667, 0.8333, 0.1701], ["C", 0.0, 0.0, 0.1701], ["C", 0.1667, 0.3333, 0.1701], ["C", 0.3333, 0.6667, 0.1701], ["C", 0.3333, 0.1667, 0.1701], ["C", 0.5, 0.5, 0.1701], ["C", 0.6667, 0.8333, 0.1701], ["C", 0.5, 1.0, 0.1701], ["C", 0.6667, 0.3333, 0.1701], ["C", 0.8333, 0.6667, 0.1701], ["C", 0.8333, 0.1667, 0.1701], ["Si", 1.0, 0.5, 0.2095], ["Si", 0.1667, 0.8333, 0.2095], ["Si", 0.0, 0.0, 0.2095], ["Si", 0.1667, 0.3333, 0.2095], ["Si", 0.3333, 0.6667, 0.2095], ["Si", 0.3333, 0.1667, 0.2095], ["Si", 0.5, 0.5, 0.2095], ["Si", 0.6667, 0.8333, 0.2095], ["Si", 0.5, 1.0, 0.2095], ["Si", 0.6667, 0.3333, 0.2095], ["Si", 0.8333, 0.6667, 0.2095], ["Si", 0.8333, 0.1667, 0.2095], ["C", 0.1667, 0.6667, 0.2227], ["C", 0.3333, 0.0, 0.2227], ["C", 0.1667, 0.1667, 0.2227], ["C", 0.3333, 0.5, 0.2227], ["C", 0.5, 0.8333, 0.2227], ["C", 0.5, 0.3333, 0.2227], ["C", 0.6667, 0.6667, 0.2227], ["C", 0.8333, 0.0, 0.2227], ["C", 0.6667, 0.1667, 0.2227], ["C", 0.8333, 0.5, 0.2227], ["C", 0.0, 0.8333, 0.2227], ["C", 0.0, 0.3333, 0.2227], ["H", 0.1667, 0.6667, 0.2449], ["H", 0.3333, 0.0, 0.2449], ["H", 0.1667, 0.1667, 0.2449], ["H", 0.3333, 0.5, 0.2449], ["H", 0.5, 0.8333, 0.2449], ["H", 0.5, 0.3333, 0.2449], ["H", 0.6667, 0.6667, 0.2449], ["H", 0.8333, 0.0, 0.2449], ["H", 0.6667, 0.1667, 0.2449], ["H", 0.8333, 0.5, 0.2449], ["H", 0.0, 0.8333, 0.2449], ["H", 0.0, 0.3333, 0.2449], ["O", 0.9926, 0.9933, 0.6034], ["O", 0.8409, 0.7644, 0.858], ["N", 0.1912, 0.1807, 0.9175], ["La", 0.5438, 0.145, 0.6445], ["O", 0.8681, 0.4879, 0.9036], ["O", 0.5964, 0.3763, 0.7435], ["La", 0.8802, 0.3621, 0.6948], ["O", 0.0991, 0.0724, 0.7493], ["O", 0.8734, 0.6568, 0.7773], ["La", 0.0424, 0.0105, 0.8804], ["Si", 0.6206, 0.1768, 0.8001], ["La", 0.1505, 0.1569, 0.698], ["O", 0.9744, 0.7104, 0.6546], ["O", 0.8817, 0.106, 0.8941], ["La", 0.6495, 0.9106, 0.6991], ["O", 0.2805, 0.5177, 0.6588], ["O", 0.6997, 0.3935, 0.6625], ["O", 0.8066, 0.1708, 0.9673], ["O", 0.4341, 0.8865, 0.6661], ["La", 0.3219, 0.3425, 0.6352], ["O", 0.0589, 0.1363, 0.6536], ["O", 0.6963, 0.8666, 0.6047], ["N", 0.7656, 0.9316, 0.7428], ["O", 0.3942, 0.8899, 0.9066], ["N", 0.1109, 0.6318, 0.6925], ["Si", 0.0039, 0.8475, 0.9518], ["La", 0.9444, 0.1845, 0.7572], ["N", 0.6665, 0.1732, 0.9211], ["La", 0.641, 0.9348, 0.9102], ["O", 0.293, 0.0563, 0.8725], ["N", 0.824, 0.3227, 0.7429], ["N", 0.0101, 0.4489, 0.8427], ["O", 0.4381, 0.8082, 0.728], ["O", 0.1413, 0.3159, 0.6038], ["Si", 0.6412, 0.2424, 0.7412], ["N", 0.6834, 0.3631, 0.8116], ["La", 0.343, 0.2031, 0.7586], ["Si", 0.1628, 0.1667, 0.9513], ["La", 0.2906, 0.5554, 0.7063], ["La", 0.3729, 0.8887, 0.8561], ["N", 0.352, 0.663, 0.9619], ["N", 0.016, 0.0071, 0.9644], ["N", 0.5288, 0.5222, 0.6093], ["O", 0.3779, 0.3242, 0.7976], ["O", 0.3141, 0.1781, 0.9664], ["N", 0.343, 0.1622, 0.6673], ["Si", 0.5041, 0.6624, 0.951], ["La", 0.6035, 0.7172, 0.8473], ["O", 0.5178, 0.3497, 0.9032], ["O", 0.7633, 0.1288, 0.6634], ["La", 0.2495, 0.4333, 0.8169], ["O", 0.6608, 0.3191, 0.9675], ["O", 0.5144, 0.5226, 0.9665], ["O", 0.1467, 0.486, 0.8962], ["La", 0.3345, 0.9297, 0.703], ["Si", 0.0043, 0.7109, 0.689], ["La", 0.5189, 0.729, 0.6375], ["La", 0.9193, 0.8253, 0.7409], ["O", 0.107, 0.4075, 0.7806], ["O", 0.6539, 0.311, 0.6042], ["O", 0.5143, 0.0008, 0.6054], ["La", 0.3502, 0.4312, 0.8968], ["N", 0.0849, 0.8893, 0.7], ["Si", 0.1424, 0.5556, 0.8653], ["O", 0.8542, 0.7038, 0.9667], ["La", 0.1575, 0.6326, 0.6377], ["O", 0.5151, 0.0295, 0.9675], ["O", 0.0509, 0.3061, 0.7107], ["N", 0.5371, 0.6817, 0.8008], ["N", 0.4855, 0.0656, 0.8227], ["O", 0.5816, 0.1629, 0.7107], ["La", 0.5701, 0.8874, 0.773], ["O", 0.6465, 0.8136, 0.9655], ["N", 0.5682, 0.6723, 0.6842], ["O", 0.322, 0.1568, 0.6053], ["La", 0.5859, 0.4641, 0.6972], ["N", 0.97, 0.4837, 0.6086], ["La", 0.7795, 0.5392, 0.6249], ["La", 0.8709, 0.569, 0.8597], ["O", 0.3494, 0.3634, 0.7214], ["O", 0.1629, 0.8247, 0.6049], ["La", 0.4429, 0.2468, 0.8403], ["O", 0.1503, 0.3029, 0.9658], ["La", 0.3923, 0.1099, 0.918], ["La", 0.7051, 0.5178, 0.9289], ["O", 0.9999, 0.4952, 0.9627], ["O", 0.3345, 0.6658, 0.6043], ["La", 0.1881, 0.6978, 0.9286], ["O", 0.1241, 0.6969, 0.873], ["N", 0.7698, 0.1481, 0.7981], ["O", 0.3086, 0.6231, 0.8532], ["O", 0.455, 0.4662, 0.8533], ["La", 0.1349, 0.9696, 0.6385], ["La", 0.9362, 0.3113, 0.9214], ["La", 0.8621, 0.1791, 0.8442], ["O", 0.0885, 0.1961, 0.8439], ["La", 0.9221, 0.4654, 0.7856], ["O", 0.849, 0.6177, 0.7062], ["La", 0.8979, 0.141, 0.6252], ["La", 0.6269, 0.5319, 0.7846], ["N", 0.1526, 0.8413, 0.9631], ["Si", 0.6602, 0.1717, 0.9549], ["N", 0.5415, 0.6539, 0.9174], ["O", 0.9797, 0.8199, 0.9189], ["O", 0.616, 0.9293, 0.8632], ["N", 0.5346, 0.1266, 0.7669]]}, "structure_after_r2scan": {"lattice_angstrom": [[9.228, 5.328, 0.0], [-9.228, 5.328, 0.0], [0.0, 0.0, 48.066]], "sites_fractional": [["Si", 0.9956, 0.4959, 0.5738], ["Si", 0.1692, 0.8279, 0.5713], ["Si", 0.0029, 0.9994, 0.5701], ["Si", 0.1664, 0.3296, 0.5707], ["Si", 0.3334, 0.6634, 0.5708], ["Si", 0.3314, 0.1621, 0.5714], ["Si", 0.5043, 0.5008, 0.5742], ["Si", 0.6702, 0.8386, 0.5715], ["Si", 0.4994, 0.9942, 0.572], ["Si", 0.6583, 0.3249, 0.5708], ["Si", 0.8332, 0.6671, 0.5616], ["Si", 0.8328, 0.1673, 0.5608], ["C", 0.1643, 0.661, 0.5578], ["C", 0.3339, 0.9968, 0.5579], ["C", 0.1668, 0.1643, 0.5568], ["C", 0.3348, 0.4971, 0.5583], ["C", 0.5013, 0.831, 0.5575], ["C", 0.4976, 0.3313, 0.5579], ["C", 0.6668, 0.6695, 0.5575], ["C", 0.8358, 0.0007, 0.5565], ["C", 0.664, 0.1635, 0.5565], ["C", 0.8293, 0.4962, 0.5579], ["C", 0.0032, 0.833, 0.5568], ["C", 0.0008, 0.3344, 0.557], ["Si", 0.1663, 0.6655, 0.5187], ["Si", 0.3336, 0.9988, 0.5187], ["Si", 0.1675, 0.1667, 0.5181], ["Si", 0.334, 0.4987, 0.5189], ["Si", 0.4996, 0.8326, 0.5185], ["Si", 0.4986, 0.3331, 0.5188], ["Si", 0.6647, 0.6664, 0.5176], ["Si", 0.8337, 0.9996, 0.5168], ["Si", 0.6644, 0.1656, 0.517], ["Si", 0.8328, 0.4992, 0.5176], ["Si", 0.0021, 0.8343, 0.5171], ["Si", 0.0018, 0.3351, 0.5172], ["C", 0.1667, 0.5, 0.5048], ["C", 0.3333, 0.8333, 0.5048], ["C", 0.1667, 1.0, 0.5048], ["C", 0.3333, 0.3333, 0.5048], ["C", 0.5, 0.6667, 0.5048], ["C", 0.5, 0.1667, 0.5048], ["C", 0.6667, 0.5, 0.5048], ["C", 0.8333, 0.8333, 0.5048], ["C", 0.6667, 1.0, 0.5048], ["C", 0.8333, 0.3333, 0.5048], ["C", 0.0, 0.6667, 0.5048], ["C", 0.0, 0.1667, 0.5048], ["Si", 0.1667, 0.5, 0.4654], ["Si", 0.3333, 0.8333, 0.4654], ["Si", 0.1667, 1.0, 0.4654], ["Si", 0.3333, 0.3333, 0.4654], ["Si", 0.5, 0.6667, 0.4654], ["Si", 0.5, 0.1667, 0.4654], ["Si", 0.6667, 0.5, 0.4654], ["Si", 0.8333, 0.8333, 0.4654], ["Si", 0.6667, 1.0, 0.4654], ["Si", 0.8333, 0.3333, 0.4654], ["Si", 0.0, 0.6667, 0.4654], ["Si", 0.0, 0.1667, 0.4654], ["C", 0.1667, 0.6667, 0.4523], ["C", 0.3333, 0.0, 0.4523], ["C", 0.1667, 0.1667, 0.4523], ["C", 0.3333, 0.5, 0.4523], ["C", 0.5, 0.8333, 0.4523], ["C", 0.5, 0.3333, 0.4523], ["C", 0.6667, 0.6667, 0.4523], ["C", 0.8333, 0.0, 0.4523], ["C", 0.6667, 0.1667, 0.4523], ["C", 0.8333, 0.5, 0.4523], ["C", 0.0, 0.8333, 0.4523], ["C", 0.0, 0.3333, 0.4523], ["Si", 0.1667, 0.6667, 0.413], ["Si", 0.3333, 0.0, 0.413], ["Si", 0.1667, 0.1667, 0.413], ["Si", 0.3333, 0.5, 0.413], ["Si", 0.5, 0.8333, 0.413], ["Si", 0.5, 0.3333, 0.413], ["Si", 0.6667, 0.6667, 0.413], ["Si", 0.8333, 0.0, 0.413], ["Si", 0.6667, 0.1667, 0.413], ["Si", 0.8333, 0.5, 0.413], ["Si", 0.0, 0.8333, 0.413], ["Si", 0.0, 0.3333, 0.413], ["C", 1.0, 0.5, 0.4], ["C", 0.1667, 0.8333, 0.4], ["C", 0.0, 0.0, 0.4], ["C", 0.1667, 0.3333, 0.4], ["C", 0.3333, 0.6667, 0.4], ["C", 0.3333, 0.1667, 0.4], ["C", 0.5, 0.5, 0.4], ["C", 0.6667, 0.8333, 0.4], ["C", 0.5, 1.0, 0.4], ["C", 0.6667, 0.3333, 0.4], ["C", 0.8333, 0.6667, 0.4], ["C", 0.8333, 0.1667, 0.4], ["Si", 1.0, 0.5, 0.3606], ["Si", 0.1667, 0.8333, 0.3606], ["Si", 0.0, 0.0, 0.3606], ["Si", 0.1667, 0.3333, 0.3606], ["Si", 0.3333, 0.6667, 0.3606], ["Si", 0.3333, 0.1667, 0.3606], ["Si", 0.5, 0.5, 0.3606], ["Si", 0.6667, 0.8333, 0.3606], ["Si", 0.5, 1.0, 0.3606], ["Si", 0.6667, 0.3333, 0.3606], ["Si", 0.8333, 0.6667, 0.3606], ["Si", 0.8333, 0.1667, 0.3606], ["C", 0.1667, 0.6667, 0.3475], ["C", 0.3333, 0.0, 0.3475], ["C", 0.1667, 0.1667, 0.3475], ["C", 0.3333, 0.5, 0.3475], ["C", 0.5, 0.8333, 0.3475], ["C", 0.5, 0.3333, 0.3475], ["C", 0.6667, 0.6667, 0.3475], ["C", 0.8333, 0.0, 0.3475], ["C", 0.6667, 0.1667, 0.3475], ["C", 0.8333, 0.5, 0.3475], ["C", 0.0, 0.8333, 0.3475], ["C", 0.0, 0.3333, 0.3475], ["H", 0.1667, 0.6667, 0.3252], ["H", 0.3333, 0.0, 0.3252], ["H", 0.1667, 0.1667, 0.3252], ["H", 0.3333, 0.5, 0.3252], ["H", 0.5, 0.8333, 0.3252], ["H", 0.5, 0.3333, 0.3252], ["H", 0.6667, 0.6667, 0.3252], ["H", 0.8333, 0.0, 0.3252], ["H", 0.6667, 0.1667, 0.3252], ["H", 0.8333, 0.5, 0.3252], ["H", 0.0, 0.8333, 0.3252], ["H", 0.0, 0.3333, 0.3252], ["Si", 0.0018, 0.5012, 0.9967], ["Si", 0.1667, 0.8343, 0.9985], ["Si", 0.0012, 0.0013, 0.0004], ["Si", 0.164, 0.3305, 0.0002], ["Si", 0.3339, 0.6652, 0.997], ["Si", 0.3304, 0.1676, 0.0009], ["Si", 0.5009, 0.5016, 0.0009], ["Si", 0.6633, 0.8319, 0.9996], ["Si", 0.4992, 0.0016, 0.0017], ["Si", 0.6665, 0.3348, 0.0022], ["Si", 0.8367, 0.6737, 0.001], ["Si", 0.8319, 0.168, 0.0018], ["C", 0.1678, 0.6668, 0.0112], ["C", 0.3325, 0.0012, 0.0128], ["C", 0.1654, 0.1671, 0.0142], ["C", 0.3318, 0.4986, 0.0125], ["C", 0.4986, 0.8336, 0.0127], ["C", 0.4992, 0.3341, 0.0131], ["C", 0.6674, 0.6684, 0.0135], ["C", 0.8318, 0.9994, 0.0122], ["C", 0.6663, 0.1682, 0.0148], ["C", 0.8351, 0.5033, 0.0119], ["C", 0.002, 0.8361, 0.014], ["C", 0.9998, 0.335, 0.0125], ["Si", 0.167, 0.6664, 0.0511], ["Si", 0.3325, 0.9995, 0.0523], ["Si", 0.1663, 0.1665, 0.0528], ["Si", 0.3325, 0.4998, 0.0519], ["Si", 0.4991, 0.8328, 0.052], ["Si", 0.4995, 0.3334, 0.0526], ["Si", 0.6668, 0.6672, 0.0526], ["Si", 0.8328, 0.9993, 0.0522], ["Si", 0.6666, 0.1668, 0.0533], ["Si", 0.8345, 0.501, 0.052], ["Si", 0.0007, 0.8339, 0.0526], ["Si", 0.0004, 0.3343, 0.0521], ["C", 0.1667, 0.5, 0.0654], ["C", 0.3333, 0.8333, 0.0654], ["C", 0.1667, 1.0, 0.0654], ["C", 0.3333, 0.3333, 0.0654], ["C", 0.5, 0.6667, 0.0654], ["C", 0.5, 0.1667, 0.0654], ["C", 0.6667, 0.5, 0.0654], ["C", 0.8333, 0.8333, 0.0654], ["C", 0.6667, 1.0, 0.0654], ["C", 0.8333, 0.3333, 0.0654], ["C", 0.0, 0.6667, 0.0654], ["C", 0.0, 0.1667, 0.0654], ["Si", 0.1667, 0.5, 0.1048], ["Si", 0.3333, 0.8333, 0.1048], ["Si", 0.1667, 1.0, 0.1048], ["Si", 0.3333, 0.3333, 0.1048], ["Si", 0.5, 0.6667, 0.1048], ["Si", 0.5, 0.1667, 0.1048], ["Si", 0.6667, 0.5, 0.1048], ["Si", 0.8333, 0.8333, 0.1048], ["Si", 0.6667, 1.0, 0.1048], ["Si", 0.8333, 0.3333, 0.1048], ["Si", 0.0, 0.6667, 0.1048], ["Si", 0.0, 0.1667, 0.1048], ["C", 0.1667, 0.6667, 0.1179], ["C", 0.3333, 0.0, 0.1179], ["C", 0.1667, 0.1667, 0.1179], ["C", 0.3333, 0.5, 0.1179], ["C", 0.5, 0.8333, 0.1179], ["C", 0.5, 0.3333, 0.1179], ["C", 0.6667, 0.6667, 0.1179], ["C", 0.8333, 0.0, 0.1179], ["C", 0.6667, 0.1667, 0.1179], ["C", 0.8333, 0.5, 0.1179], ["C", 0.0, 0.8333, 0.1179], ["C", 0.0, 0.3333, 0.1179], ["Si", 0.1667, 0.6667, 0.1572], ["Si", 0.3333, 0.0, 0.1572], ["Si", 0.1667, 0.1667, 0.1572], ["Si", 0.3333, 0.5, 0.1572], ["Si", 0.5, 0.8333, 0.1572], ["Si", 0.5, 0.3333, 0.1572], ["Si", 0.6667, 0.6667, 0.1572], ["Si", 0.8333, 0.0, 0.1572], ["Si", 0.6667, 0.1667, 0.1572], ["Si", 0.8333, 0.5, 0.1572], ["Si", 0.0, 0.8333, 0.1572], ["Si", 0.0, 0.3333, 0.1572], ["C", 1.0, 0.5, 0.1701], ["C", 0.1667, 0.8333, 0.1701], ["C", 0.0, 0.0, 0.1701], ["C", 0.1667, 0.3333, 0.1701], ["C", 0.3333, 0.6667, 0.1701], ["C", 0.3333, 0.1667, 0.1701], ["C", 0.5, 0.5, 0.1701], ["C", 0.6667, 0.8333, 0.1701], ["C", 0.5, 1.0, 0.1701], ["C", 0.6667, 0.3333, 0.1701], ["C", 0.8333, 0.6667, 0.1701], ["C", 0.8333, 0.1667, 0.1701], ["Si", 1.0, 0.5, 0.2095], ["Si", 0.1667, 0.8333, 0.2095], ["Si", 0.0, 0.0, 0.2095], ["Si", 0.1667, 0.3333, 0.2095], ["Si", 0.3333, 0.6667, 0.2095], ["Si", 0.3333, 0.1667, 0.2095], ["Si", 0.5, 0.5, 0.2095], ["Si", 0.6667, 0.8333, 0.2095], ["Si", 0.5, 1.0, 0.2095], ["Si", 0.6667, 0.3333, 0.2095], ["Si", 0.8333, 0.6667, 0.2095], ["Si", 0.8333, 0.1667, 0.2095], ["C", 0.1667, 0.6667, 0.2227], ["C", 0.3333, 0.0, 0.2227], ["C", 0.1667, 0.1667, 0.2227], ["C", 0.3333, 0.5, 0.2227], ["C", 0.5, 0.8333, 0.2227], ["C", 0.5, 0.3333, 0.2227], ["C", 0.6667, 0.6667, 0.2227], ["C", 0.8333, 0.0, 0.2227], ["C", 0.6667, 0.1667, 0.2227], ["C", 0.8333, 0.5, 0.2227], ["C", 0.0, 0.8333, 0.2227], ["C", 0.0, 0.3333, 0.2227], ["H", 0.1667, 0.6667, 0.2449], ["H", 0.3333, 0.0, 0.2449], ["H", 0.1667, 0.1667, 0.2449], ["H", 0.3333, 0.5, 0.2449], ["H", 0.5, 0.8333, 0.2449], ["H", 0.5, 0.3333, 0.2449], ["H", 0.6667, 0.6667, 0.2449], ["H", 0.8333, 0.0, 0.2449], ["H", 0.6667, 0.1667, 0.2449], ["H", 0.8333, 0.5, 0.2449], ["H", 0.0, 0.8333, 0.2449], ["H", 0.0, 0.3333, 0.2449], ["O", 0.9935, 0.9899, 0.6035], ["O", 0.8519, 0.7643, 0.8572], ["N", 0.197, 0.184, 0.9176], ["La", 0.5509, 0.1404, 0.645], ["O", 0.8749, 0.4858, 0.9035], ["O", 0.6126, 0.3848, 0.7475], ["La", 0.8869, 0.3578, 0.6967], ["O", 0.1115, 0.0678, 0.7503], ["O", 0.8914, 0.6573, 0.7808], ["La", 0.0497, 0.0084, 0.8805], ["Si", 0.6305, 0.1727, 0.8023], ["La", 0.1582, 0.1503, 0.6994], ["O", 0.9785, 0.7052, 0.6554], ["O", 0.8857, 0.1013, 0.8949], ["La", 0.6633, 0.8995, 0.7], ["O", 0.2834, 0.5114, 0.6585], ["O", 0.7021, 0.3908, 0.6621], ["O", 0.8075, 0.1685, 0.9675], ["O", 0.4404, 0.8809, 0.6658], ["La", 0.3273, 0.3363, 0.6361], ["O", 0.0611, 0.1303, 0.6544], ["O", 0.6972, 0.8648, 0.6046], ["N", 0.7772, 0.9221, 0.7435], ["O", 0.3954, 0.8867, 0.908], ["N", 0.1178, 0.6238, 0.6918], ["Si", 0.0055, 0.8446, 0.9519], ["La", 0.9551, 0.1808, 0.7582], ["N", 0.6717, 0.1731, 0.9212], ["La", 0.644, 0.9316, 0.9115], ["O", 0.2988, 0.0522, 0.8736], ["N", 0.8347, 0.319, 0.7445], ["N", 0.0243, 0.4525, 0.8412], ["O", 0.4502, 0.8074, 0.728], ["O", 0.1454, 0.3148, 0.6041], ["Si", 0.6532, 0.2482, 0.7436], ["N", 0.6978, 0.3582, 0.8151], ["La", 0.356, 0.2006, 0.7605], ["Si", 0.1652, 0.1659, 0.9513], ["La", 0.297, 0.5501, 0.7065], ["La", 0.3784, 0.8863, 0.8573], ["N", 0.3517, 0.659, 0.9616], ["N", 0.0181, 0.0048, 0.9641], ["N", 0.5297, 0.5195, 0.6091], ["O", 0.3915, 0.3241, 0.7991], ["O", 0.3154, 0.1768, 0.9666], ["N", 0.3451, 0.1479, 0.667], ["Si", 0.5034, 0.657, 0.9508], ["La", 0.6166, 0.7241, 0.8472], ["O", 0.5245, 0.3478, 0.9016], ["O", 0.7698, 0.1271, 0.6639], ["La", 0.2765, 0.4509, 0.8154], ["O", 0.6612, 0.3172, 0.9674], ["O", 0.5146, 0.5188, 0.9666], ["O", 0.1476, 0.4784, 0.8959], ["La", 0.3473, 0.9317, 0.703], ["Si", 0.0133, 0.7056, 0.6898], ["La", 0.5207, 0.7249, 0.6381], ["La", 0.9353, 0.8203, 0.7434], ["O", 0.1209, 0.407, 0.7801], ["O", 0.653, 0.3105, 0.6041], ["O", 0.5169, 0.0007, 0.605], ["La", 0.356, 0.4311, 0.8953], ["N", 0.0956, 0.8832, 0.7004], ["Si", 0.1498, 0.5531, 0.8653], ["O", 0.8545, 0.7024, 0.9667], ["La", 0.1584, 0.6248, 0.6383], ["O", 0.5168, 0.0291, 0.9674], ["O", 0.0578, 0.3005, 0.7114], ["N", 0.5317, 0.6739, 0.8009], ["N", 0.4874, 0.0612, 0.8234], ["O", 0.5871, 0.1817, 0.7123], ["La", 0.5786, 0.8849, 0.7732], ["O", 0.6455, 0.8099, 0.9654], ["N", 0.5758, 0.6631, 0.6837], ["O", 0.3203, 0.1541, 0.6049], ["La", 0.5955, 0.4574, 0.6994], ["N", 0.9686, 0.4794, 0.6083], ["La", 0.7787, 0.5359, 0.6261], ["La", 0.8753, 0.5641, 0.859], ["O", 0.3582, 0.3548, 0.7207], ["O", 0.1589, 0.8185, 0.6047], ["La", 0.4539, 0.2465, 0.8427], ["O", 0.1482, 0.2993, 0.9659], ["La", 0.3966, 0.109, 0.9189], ["La", 0.71, 0.5155, 0.9282], ["O", 0.001, 0.4934, 0.9629], ["O", 0.3359, 0.6663, 0.6043], ["La", 0.1847, 0.6944, 0.9281], ["O", 0.1301, 0.6933, 0.8733], ["N", 0.7782, 0.1411, 0.7999], ["O", 0.3189, 0.6202, 0.8548], ["O", 0.4776, 0.475, 0.8521], ["La", 0.1369, 0.9633, 0.6393], ["La", 0.9423, 0.3067, 0.9223], ["La", 0.8794, 0.1841, 0.8454], ["O", 0.1035, 0.1951, 0.8467], ["La", 0.9352, 0.4614, 0.7881], ["O", 0.8606, 0.6114, 0.7075], ["La", 0.9055, 0.1396, 0.6263], ["La", 0.6416, 0.5307, 0.7885], ["N", 0.1537, 0.8384, 0.9632], ["Si", 0.6627, 0.171, 0.9548], ["N", 0.5429, 0.6489, 0.9173], ["O", 0.9837, 0.814, 0.9191], ["O", 0.618, 0.9259, 0.8645], ["N", 0.548, 0.1285, 0.7686]]}, "definitions": "The barrier for holes is the channel's valence edge less the insulator's, and that for electrons is the insulator's conduction edge less the channel's. By our own rule, the glass's valence edge passes over one filled level for every 20 anions, which in oxides usually puts it 0.2 to 0.7 eV under the highest, and with nitrogen can put it further. Its conduction edge passes over up to as many empty levels that are spread over fewer than ten atoms.", "run_times": ["r²SCAN and HSE06 on the channel's crystal (8 atoms): 8 s on 16 vCPUs (Intel Xeon).", "melt, quench and vibrations of the glass with PET-MAD, 6 runs (98 atoms): 1,778 to 2,466 s each on 4 vCPUs (AMD EPYC).", "r²SCAN relaxation of the glass in the DFT code, 6 runs (98 atoms): 191 to 949 s each on 16 vCPUs (AMD EPYC, Intel Xeon).", "levels of the glass in the DFT code, once with HSE06 and twice with dielectric-dependent PBE0, 6 runs (98 atoms): 305 to 619 s each on 16 vCPUs (AMD EPYC, Intel Xeon).", "melt and quench of the insulator on the channel with PET-MAD, 10 runs (274 atoms): 828 to 1,574 s each on 16 vCPUs (AMD EPYC).", "r²SCAN relaxation of the stack in the DFT code, 10 runs (370 atoms): 290 to 992 s each on 16 vCPUs (Intel Xeon)."]}